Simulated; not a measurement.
{"step": "ZrI4* + SiH3* → ZrI3* + SiH3I*", "face": "ZrSi₂(021)", "about": "Part of a network of reactions for the thermal atomic layer deposition of ZrSi2 on itself. The slab was cut from the crystal at rev-vdW-DF2's lattice (a = 3.698, b = 14.789, c = 3.674 Å), and is 8.9 Å thick, with its lowest 56% of atoms held and Si outermost. In rev-vdW-DF2 it had the lowest surface energy, by only 2.8%, of 36 endings of 9 low-index faces that aren't polar, each in its smallest cell, at chemical potentials midway between those of the film's equilibria with its two neighbouring solids. In rev-vdW-DF2's tests of this slab with Cl, CO and an adatom, a finer k-mesh than the energies' moved an energy of adsorption by up to 0.02 eV (1.3%), a wider cell (where the site was the same) by 0.03 eV (2.3%), and more held layers by 0.10 eV (7.1%), where the percentages are of those energies' mean size. By rev-vdW-DF2's static energies this ending would take up more Si even at the film's Si-poor limit, so a lone fragment here binds to a face that would probably be partly covered.", "method": "Plane-wave PAW DFT in our DFT code. rev-vdW-DF2 made the structures and vibrations, from starts that learned potentials proposed, and r²SCAN+rVV10, optB88-vdW and RPBE are single points on those structures. optB88-vdW is close kin to rev-vdW-DF2, so their agreement shows little, and RPBE has no dispersion, so it binds large fragments too weakly. A star marks what is adsorbed. Each fragment is alone in its cell on a clean face, where a film that grows is crowded and rough. Energies are electronic, with no zero-point energy unless they say so. The slab is Zr18Si36, with its lowest 30 atoms held, in a cell of 0.92 nm² by 27.5 Å, with a dipole correction. Its k-mesh is 2×2 shifted for structures and 3×3 for energies, which are extrapolated from a Gaussian smearing of 0.2 eV. Each energy had a search for lower electronic states. rev-vdW-DF2's also tested for a magnet, and the other methods have spin only where it found one. Reactants and products are each at their lowest found, and apart, from runs that aren't among those timed here. For a metal complex that any cycle doses, a whole silane, H2, O2, O3 and N2O, that is only among the forms in which it lands from the gas.", "search": "The learned potential PET-MAD began 36 scans and 80 guesses with the bonds half made, and refined the lowest.", "known_errors": ["Against 9 binding energies of H, O and small molecules on Ru, Rh and Ir, derived from measurements, the mean absolute error was 0.33 eV (29% of the mean size) in rev-vdW-DF2, 0.49 (43%) in r²SCAN+rVV10, 0.33 (29%) in optB88-vdW and 0.29 (25%) in RPBE. In rev-vdW-DF2, all of them were too strong. RPBE's error is mostly that of NH₃ and two alkanes, which it binds too weakly or not at all. In rev-vdW-DF2, 7 differences between them of over 0.2 eV (0.61 on average) were 25% off, and 100% had the right sign. So rev-vdW-DF2 missed our pass mark (0.2 eV and 25%, with differences under 50% off and 85% right in sign). Trends between faces are barely tested. No measured case had a halogen, a precursor or a large ligand, or was on Mo or a compound.", "In all 26 whole reactions that were checked against tabulated enthalpies (of metal halides, carbonyls and RuO₄), all four methods put the way from the gaseous precursor to the film too far uphill, by a mean 1.6 to 1.9 eV a molecule (47% to 57% of the mean size). Their spread doesn't show this error, and how it's shared among the steps is unknown.", "A random 162 steps were searched again on PET-MAD alone, about three times as hard and from another seed. In rev-vdW-DF2 its top was over 0.1 eV lower (about 14% of a typical barrier) in 24, and that much higher in 11. Only 10 of the lower ones were converged saddles that lead to the products, and those were at most 0.5 eV lower.", "As a test of the program alone, VASP made r²SCAN+rVV10 single points on the same structures for 1099 steps of smaller fragments without spin. Its barriers differed from our DFT code's by a mean 0.004 eV (0.6% of their mean size), and by at most 0.03."], "outcome": "Its barrier is unknown, which doesn't show that the step is slow. The search with the potential found no path from these reactants to these products.", "reaction_energy_eV": {"rev-vdW-DF2": 0.86, "r²SCAN+rVV10": 1.06, "optB88-vdW": 0.93, "RPBE": 0.89, "range": "0.20 eV, 21% of their mean size (0.20 eV without RPBE)", "signs": "agree"}, "notes": ["SiH3I* is taken as it lands from the gas, with no full bond from its Si to the slab. A form with one may be much lower, and may be the one in which it lands on another face."], "run_times": ["a search for a fragment's poses with the learned potential PET-MAD (59 atoms): 774 s on 16 vCPUs (AMD EPYC).", "a search for a step's saddles with the learned potential PET-MAD (63 atoms): 2,491 s on 16 vCPUs (Intel Xeon)."]}